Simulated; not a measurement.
{"formula": "Fe3W(PO4)6", "space_group": "R3", "property": "relaxed structure and formation energy", "method": {"name": "r²SCAN+U (U = 2.5 eV on Fe and 3 eV on W)", "program": "dft", "known_error": "On oxides and halides with a U in our tests, it missed measured formation enthalpies by 0.03 eV per atom and volumes by 1% on average. Its competing phases and elements may have used any of our builds. Put on one zero, their energies agreed within 0.13 meV per atom in nine of ten, but about one magnetic run in fifty ended in another state."}, "notes": ["The values with spin–orbit coupling rest on a further run, with no atom moved and the spins started along c. All the others leave it out.", "The hull is built from a list of measured and predicted phases of these elements, in the same method. Most of those were relaxed by a learned potential and then loosely by DFT, which in a few left the potential's cell as it was.", "The energies of the metals with a U, and of O₂, F₂ and Cl₂, each have a shift that is fitted to measured formation enthalpies.", "The states at the Fermi level are averaged over about 0.1 eV.", "A label such as Fe1 counts that element's sites, in the structure's order.", "The formation energy is relative to Fe's fitted energy, W's fitted energy, black P (measured enthalpies usually start from red P or else from white P, which lies higher) and O₂'s fitted energy.", "The formation energy isn't corrected for spin–orbit coupling.", "r²SCAN+U can choose the wrong magnetic order, or give one to a crystal that really has none."], "caution": "Some of these results are doubtful; see the notes after them.", "values": {"formation_energy_eV_per_atom": -2.082, "energy_above_hull_meV_per_atom": 83, "band_gap_eV": 0.0, "states_at_fermi_level_per_eV_per_atom": 0.18, "unenhanced_sommerfeld_coefficient_mJ_per_K2_per_mol_of_atoms": 0.43, "density_g_per_cm3": 3.36, "volume_Å3_per_atom": 13.39, "magnetic_order": "ferrimagnetic", "kind_of_order_is_decided_in_this_method": true, "net_moment_μB_per_formula_unit": 8.0, "band_gap_with_spin_orbit_eV": 0.0, "states_at_fermi_level_with_spin_orbit_per_eV_per_atom": 0.18, "dimensions_of_bonding": 3, "is_polar": true, "nearest_neighbours_Å": {"P–O": 1.51, "W–O": 1.89, "Fe–O": 1.96}, "neighbours": {"Fe1 and Fe2": "6 O at 1.97 to 2.01 Å [FeO₆ octahedron, angles 85 to 94°]", "Fe3": "6 O (3 at 1.96 and 3 at 1.97 Å) [FeO₆ octahedron]", "W": "6 O (3 at 1.89 and 3 at 1.91 Å) [WO₆ octahedron]", "P1 and P2": "4 O at 1.51 to 1.58 Å", "O1 and O6": "1 P at 1.58 Å and 1 W at 1.89 to 1.91 Å (P–O–W 149 to 160°)", "O2, O3, O4, O5, O7 and O8": "1 P at 1.51 to 1.53 Å and 1 Fe at 1.96 to 2.01 Å (P–O–Fe 140 to 158°)"}, "lowest_mixture_of_other_formulas": [{"formula": "Fe4(P2O7)3", "space_group": "P2_1/c", "share_of_atoms": 0.608, "formation_energy_eV_per_atom": -2.243, "structure_is_from": "the Materials Project"}, {"formula": "W2O3(PO4)2", "space_group": "Pnma", "share_of_atoms": 0.221, "formation_energy_eV_per_atom": -2.304, "structure_is_from": "the Materials Project"}, {"formula": "FeP3O9", "space_group": "Cc", "share_of_atoms": 0.128, "formation_energy_eV_per_atom": -2.302, "structure_is_from": "the Materials Project"}, {"formula": "O2", "share_of_atoms": 0.044}], "energy_above_that_mixture_meV_per_atom": 83}, "structure": {"cell": {"a": 8.485, "c": 21.909}, "sites": [["Fe", "3a", 0, 0, 0], ["Fe", "3a", 0, 0, 0.2186], ["Fe", "3a", 0, 0, 0.5057], ["W", "3a", 0, 0, 0.7196], ["P", "9b", 0.0031, 0.2845, 0.1115], ["P", "9b", -0.0013, 0.7152, 0.6084], ["O", "9b", -0.0077, 0.1788, 0.7686], ["O", "9b", 0.0681, 0.8525, 0.5562], ["O", "9b", 0.0058, 0.1916, 0.0529], ["O", "9b", 0.0862, 0.8605, 0.2674], ["O", "9b", 0.1864, 0.4537, 0.1202], ["O", "9b", 0.1513, 0.6656, 0.335], ["O", "9b", 0.1793, 0.4507, 0.8317], ["O", "9b", 0.1333, 0.6487, 0.6157]], "relaxed_in": "r²SCAN+U (U = 2.5 eV on Fe and 3 eV on W)", "before_relaxation": {"source": "a calculated one from the Materials Project", "space_group": "R3", "cell": {"a": 8.731, "c": 22.197}, "sites": [["Fe", "3a", 0, 0, 0], ["Fe", "3a", 0, 0, 0.2143], ["Fe", "3a", 0, 0, 0.4978], ["W", "3a", 0, 0, 0.7141], ["P", "9b", 0.0038, 0.2827, 0.1065], ["P", "9b", 0.0037, 0.7149, 0.6052], ["O", "9b", 0.0241, 0.194, 0.7624], ["O", "9b", 0.0289, 0.829, 0.5497], ["O", "9b", 0.0302, 0.202, 0.0495], ["O", "9b", 0.0365, 0.8331, 0.2673], ["O", "9b", 0.1633, 0.4661, 0.1154], ["O", "9b", 0.1626, 0.6835, 0.3291], ["O", "9b", 0.1655, 0.4614, 0.8291], ["O", "9b", 0.1663, 0.6962, 0.6126]]}}, "notes_on_the_results": {"notes": ["DFT reaches this structure both by itself and after a learned potential has taken the relaxation's first steps. No distortion of lower symmetry was looked for, except any that an order of spins or orbitals brings, so the crystal may be unstable against one.", "Through its 6 O, each Fe shares corners with 6 P. Through its 6 O, W shares corners with 6 P. Through its 4 O, each P shares corners with 3 Fe and 1 W.", "No other structure of this formula was found to lie lower.", "The Fe ions lie on a symmetry axis and, by a rough count from the net moment, may have their d level partly filled, and no run started from a Jahn–Teller distortion that alternates from ion to ion. So r²SCAN+U could have missed a gap that needs such a distortion, or an order of the orbitals or charges.", "Occupations of the d shells' natural orbitals, out of 1 for each spin, with U = 2.5 eV on Fe and 3 eV on W: Fe1, majority 0.99 × 5 and minority 0.20 × 2, 0.10 × 2, 0.09; Fe2, majority 0.99 × 5 and minority 0.21 × 2, 0.10, 0.08 × 2; Fe3, majority 0.99 × 3, 0.95 × 2 and minority 0.23 × 2, 0.10 × 3; W, 0.37 × 2, 0.33 × 3 in both spins.", "The electrons with a U may settle in several states, and this is the lowest that a search found in this cell.", "Its Fermi level lies about 0.4 eV below a gap of about 2.2 eV, with 3 holes between them for every 34 atoms.", "The crystal comes out as a metal with its U, which suits insulators: a U favours moments, and an order of charges or orbitals that would open a gap can be missed."]}, "run_times": {"relaxation_and_ground_state": ["The learned potential PET-OMat, first guess at the structure, which DFT may not use (34 atoms): 16 s on 4 vCPUs (AMD EPYC).", "r²SCAN+U single point, 40 runs (spin-polarised): from 12 s (34 atoms, 25 k-points) to 3.4 min (136 atoms, 16 k-points, light settings) on 16 vCPUs (AMD EPYC), summing to 26 min.", "r²SCAN+U single point, 2 runs (34 atoms, 16 k-points, spin-polarised, light settings): 21 to 25 s each on 4 vCPUs (AMD EPYC).", "r²SCAN+U search for the lowest filling of the orbitals, 3 runs (34 atoms, 9 k-points, spin-polarised, light settings): 37 s to 2.3 min each on 4 vCPUs (AMD EPYC), summing to 4.6 min.", "r²SCAN+U relaxation, 9 runs (spin-polarised): from 33 s (34 atoms, 25 k-points, 9 steps) to 4.7 min (34 atoms, 108 k-points, 10 steps) on 16 vCPUs (AMD EPYC), summing to 13 min.", "r²SCAN+U single point (34 atoms, 50 k-points, light settings): 36 s on 16 vCPUs (AMD EPYC).", "r²SCAN+U single point with band energies, 2 runs (34 atoms, 6×6×6 k-mesh, spin-polarised): 78 s (bands at 39 k-points) and 1.8 min (bands at 90 k-points) on 16 vCPUs (AMD EPYC).", "r²SCAN+U single point with density of states (34 atoms, 50 k-points, 400-point k-mesh for the density of states, spin-polarised): 63 s on 16 vCPUs (AMD EPYC).", "r²SCAN+U+SOC single point with density of states (34 atoms, 50 k-points, 400-point k-mesh for the density of states): 3.4 min on 16 vCPUs (AMD EPYC).", "Together these used 13 vCPU-hours."]}}